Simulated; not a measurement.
{"material": "amorphous SiO₂/largely crystalline HfO₂ with an oxide layer of 75% Pm and 25% Ce", "family": "dipole layers between amorphous silica and largely crystalline hafnia", "design": {"dopant": "Ce", "codopant": "Pm", "share": 75}, "added_cations_1e14_per_cm2": {"Ce": 1.81, "Pm": 5.44}, "method": "Learned potentials made this structure. NEP89 quenched the two films, and PET-MAD relaxed them, and then, with every mass set to 25 u, melted the middle of the stack at 5000 K, held it at 3200 K for 4.5 ps, cooled it to 1400 K in 9 ps and then to 100 K, and relaxed it. r²SCAN in our DFT code at 500 eV (PAW, Γ point, dipole correction) then relaxed it for up to 12 steps, towards 0.12 eV/Å. Atoms tagged 0 stayed where the potentials put them, and those tagged 2 moved as one body. The undoped stacks' and crystalline oxides' values were calculated beforehand in our DFT code, with the same PAW files. A threshold shift is the vacuum step of a blank, which is the same stack with a layer of HfO₂, less this stack's. The learned potential is poor for open 4f shells, so it melted La in place of Pm, and only the DFT relaxation tells the two apart. There Pm is trivalent, with its 4f electrons held in the core, so their levels are left out of the gap.", "check_against_measurements": "This method missed its check: for six elements, differences between mean shifts were 0.32 V off, where 0.25 was allowed and predicting no change gives 0.44. That supports a large change's direction, and not its size. The other quantities are unchecked. No measured shift was compared for Ce. No measured shift was compared for Pm.", "limits": "There is no silicon channel, gate metal or fixed charge, and the layer was put at the interface by hand. The potentials have no explicit long-range electrostatics. PET-MAD's energies favour large dipoles more than r²SCAN's do, so it probably exaggerates differences between layers. The slab's free faces can set its gap. The melt's height is fixed by an assumed volume for each oxide, which the added thickness mostly repeats.", "note": "This is one small glass. Its step scatters from glass to glass by 0.6 to 1.2 V, depending on the layer, so only the mean of many is a prediction. A state's shares are as our DFT code divides it among the atoms, and another division would give other shares.", "caution": "Some of these results are doubtful; see the notes after them.", "zero_of_the_shifts": "The blank only adds HfO₂ to HfO₂, which should shift nothing, yet its vacuum step lies 0.26 ± 0.05 V from that of the stack with no layer, for an unknown cause. So the zero of these shifts is unsure by about that much, and those from the blank were mostly more negative than the measured ones.", "threshold_shift_of_all_cells_V": {"mean": -0.546, "standard_error": 0.064, "cells": 127, "mean_from_the_stack_with_no_layer": -0.279}, "r2SCAN": {"vacuum_step_hafnia_less_silica_eV": -0.334, "slab_gap_eV": 1.269, "highest_filled_state_shares": {"Si": 0.0, "O": 0.95, "Hf": 0.05, "Pm": 0.0, "Ce": 0.0}, "lowest_empty_state_shares": {"Si": 0.0, "O": 0.03, "Hf": 0.0, "Pm": 0.0, "Ce": 0.97}, "threshold_shift_V": -1.271, "largest_force_left_eV_per_angstrom": 0.089, "dopants": {"Ce": {"effective_coordination_number": 5.04, "oxygen_bond_angstrom": 2.231, "share_of_its_oxygens_on_Si": 0.27, "share_of_its_oxygens_on_Hf": 0.82}, "Pm": {"effective_coordination_number": 5.72, "oxygen_bond_angstrom": 2.4, "share_of_its_oxygens_on_Si": 0.36, "share_of_its_oxygens_on_Hf": 0.82}}, "Si_O_Si_bridges": 42, "oxygens_on_one_Si": 12, "O_O_bonds": 0}, "structure_from_the_learned_potentials": {"cell_angstrom": [10.5, 10.5, 30.0], "elements": "Si Si O O Si O O Si O Si Si Si O O O O Si Si O O O O Si O O O O O Si O Si O O O O O Si O Si O Si O O O O O O O O O Si O Si Si Si Si O Si O O O O O Si Si O O O O O O Si O Hf O Hf O O O O O O O O O Hf O Hf Hf O O O O O O Hf Hf O Hf Hf O O O O O O Hf Hf O Hf Hf Hf O O Hf O Hf O O Hf O Hf O O Hf Hf O Hf O O O O O O Hf O O O O Hf O Hf O O Pm O Ce O O Pm O Ce O Pm O O O Pm Pm O O O Pm O O", "tags": "011000010001101000101101010110100101011010111000000101110001111011010101222121111121211212211212111121122221112122212222222212112221112211221111111111111111111111111", "positions_angstrom": [[4.136, 7.156, 6.575], [7.015, 2.696, 12.868], [7.61, 2.941, 11.396], [8.192, 3.64, 8.894], [0.783, 10.255, 6.227], [3.46, 0.611, 9.259], [5.888, 6.121, 8.794], [2.754, 6.603, 10.992], [10.328, 5.417, 8.172], [1.398, 2.364, 6.721], [1.23, 7.497, 6.146], [7.78, 1.561, 15.425], [2.407, 7.014, 12.534], [1.045, 3.868, 6.297], [2.436, 2.828, 10.124], [9.166, 0.664, 9.092], [3.33, 0.616, 7.652], [4.938, 7.411, 9.191], [7.603, 10.455, 15.47], [4.761, 0.127, 7.113], [2.58, 9.352, 13.65], [0.852, 4.473, 12.725], [5.347, 4.935, 7.772], [3.311, 0.967, 11.838], [4.253, 4.158, 8.681], [9.093, 2.264, 16.139], [7.31, 9.97, 7.328], [1.488, 6.49, 10.017], [9.749, 8.138, 11.462], [4.71, 5.647, 6.456], [8.725, 3.532, 10.404], [0.608, 2.029, 8.102], [0.932, 1.259, 5.592], [1.087, 0.596, 10.3], [3.703, 7.352, 8.134], [3.388, 5.102, 11.108], [5.804, 9.42, 7.396], [4.774, 3.032, 11.114], [9.973, 5.22, 12.391], [8.168, 1.87, 6.947], [10.493, 1.463, 9.49], [9.794, 10.191, 6.824], [8.139, 2.013, 13.846], [4.465, 0.378, 14.698], [0.678, 7.83, 14.58], [0.265, 6.257, 5.703], [1.03, 7.616, 7.776], [5.348, 8.243, 6.328], [2.071, 10.156, 7.246], [5.714, 8.797, 8.9], [7.937, 3.423, 7.32], [10.032, 2.591, 10.523], [8.584, 0.428, 7.57], [2.563, 1.218, 10.432], [3.719, 3.814, 10.172], [1.463, 8.239, 13.256], [6.418, 3.913, 7.143], [10.377, 4.962, 6.61], [2.784, 7.264, 5.718], [4.12, 7.438, 10.596], [8.439, 8.95, 11.923], [9.253, 4.94, 10.946], [1.725, 1.57, 15.509], [0.256, 6.779, 8.941], [4.388, 2.056, 12.39], [5.873, 1.516, 12.76], [2.973, 2.084, 7.022], [9.748, 7.687, 9.851], [0.846, 8.879, 5.376], [6.516, 6.786, 13.117], [8.918, 4.305, 6.365], [3.746, 9.446, 14.748], [3.62, 0.35, 24.56], [10.24, 7.347, 23.096], [6.106, 2.098, 22.796], [0.885, 7.366, 19.376], [6.103, 5.597, 22.804], [4.924, 8.322, 14.515], [4.189, 6.267, 18.104], [8.055, 3.732, 18.858], [9.965, 5.627, 18.696], [8.38, 5.05, 16.334], [0.854, 9.096, 22.804], [9.899, 8.632, 18.57], [0.852, 5.598, 22.81], [8.944, 9.091, 20.327], [7.77, 7.405, 20.461], [2.327, 2.098, 24.188], [4.596, 7.393, 16.481], [8.868, 3.846, 24.565], [8.829, 2.103, 22.601], [4.584, 9.046, 18.848], [5.467, 2.183, 18.903], [3.582, 2.105, 22.604], [2.997, 4.259, 19.071], [10.239, 3.848, 23.093], [4.039, 2.148, 20.261], [9.887, 6.813, 12.389], [9.55, 3.823, 17.545], [0.296, 2.077, 20.361], [6.104, 9.097, 22.801], [10.015, 0.314, 20.892], [10.186, 3.86, 20.978], [3.58, 9.096, 22.608], [3.618, 3.847, 24.563], [8.826, 5.597, 22.608], [2.326, 5.596, 24.193], [3.495, 9.001, 20.495], [5.728, 5.788, 15.631], [6.201, 7.781, 19.259], [2.325, 9.096, 24.192], [3.626, 1.98, 15.577], [8.868, 0.35, 24.555], [8.867, 7.347, 24.566], [7.574, 9.096, 24.189], [10.167, 7.409, 20.982], [10.242, 0.348, 23.088], [6.427, 3.846, 24.614], [3.577, 5.597, 22.606], [7.576, 2.098, 24.185], [3.617, 7.347, 24.561], [4.992, 0.348, 23.09], [6.429, 0.349, 24.614], [1.177, 3.846, 24.62], [4.064, 5.591, 20.21], [7.574, 5.596, 24.191], [4.923, 7.484, 20.924], [2.513, 5.102, 17.2], [1.179, 0.348, 24.614], [1.177, 7.35, 24.624], [6.426, 7.348, 24.617], [6.369, 7.972, 17.272], [4.525, 0.306, 20.938], [3.859, 3.824, 16.29], [4.989, 3.847, 23.089], [8.828, 9.094, 22.606], [4.761, 3.865, 21.026], [2.549, 6.976, 20.411], [0.854, 2.099, 22.801], [4.989, 7.345, 23.09], [2.146, 1.559, 19.926], [7.431, 5.621, 14.52], [0.751, 4.344, 16.386], [7.255, 9.638, 19.405], [6.016, 4.138, 17.608], [6.433, 2.194, 16.109], [7.103, 8.763, 13.659], [3.644, 1.095, 17.374], [0.01, 2.192, 18.439], [4.19, 5.332, 13.796], [3.312, 9.058, 16.277], [8.466, 5.336, 20.34], [6.379, 4.016, 13.554], [5.926, 0.22, 17.695], [6.169, 5.659, 19.494], [3.692, 2.9, 13.59], [0.634, 8.869, 11.975], [1.635, 0.268, 17.692], [0.256, 3.002, 14.403], [1.802, 9.246, 19.476], [1.498, 6.843, 17.556], [3.132, 6.215, 15.558], [9.959, 7.133, 16.381], [8.227, 7.491, 14.876], [9.04, 4.686, 13.626]]}, "structure_after_r2SCAN": {"cell_angstrom": [10.5, 10.5, 30.0], "elements": "Si Si O O Si O O Si O Si Si Si O O O O Si Si O O O O Si O O O O O Si O Si O O O O O Si O Si O Si O O O O O O O O O Si O Si Si Si Si O Si O O O O O Si Si O O O O O O Si O Hf O Hf O O O O O O O O O Hf O Hf Hf O O O O O O Hf Hf O Hf Hf O O O O O O Hf Hf O Hf Hf Hf O O Hf O Hf O O Hf O Hf O O Hf Hf O Hf O O O O O O Hf O O O O Hf O Hf O O Pm O Ce O O Pm O Ce O Pm O O O Pm Pm O O O Pm O O", "tags": "011000010001101000101101010110100101011010111000000101110001111011010101222121111121211212211212111121122221112122212222222212112221112211221111111111111111111111111", "positions_angstrom": [[4.136, 7.156, 6.575], [7.078, 2.524, 12.774], [7.629, 2.769, 11.289], [8.192, 3.64, 8.894], [0.783, 10.255, 6.227], [3.46, 0.611, 9.259], [5.888, 6.121, 8.794], [2.765, 6.574, 10.989], [10.328, 5.417, 8.172], [1.398, 2.364, 6.721], [1.23, 7.497, 6.146], [7.947, 1.387, 15.28], [2.435, 6.953, 12.53], [1.045, 3.868, 6.297], [2.433, 2.834, 10.096], [9.166, 0.664, 9.092], [3.33, 0.616, 7.652], [4.938, 7.411, 9.191], [7.76, 10.283, 15.433], [4.761, 0.127, 7.113], [2.619, 9.314, 13.565], [0.967, 4.261, 12.58], [5.347, 4.935, 7.772], [3.284, 1.009, 11.842], [4.253, 4.158, 8.681], [9.295, 2.099, 15.893], [7.31, 9.97, 7.328], [1.519, 6.464, 9.988], [9.778, 7.996, 11.524], [4.71, 5.647, 6.456], [8.735, 3.491, 10.39], [0.608, 2.029, 8.102], [0.932, 1.259, 5.592], [1.091, 0.579, 10.296], [3.703, 7.352, 8.134], [3.442, 5.092, 11.106], [5.804, 9.42, 7.396], [4.801, 3.008, 11.054], [10.092, 5.051, 12.378], [8.168, 1.87, 6.947], [10.503, 1.448, 9.483], [9.794, 10.191, 6.824], [8.199, 1.766, 13.679], [4.669, 0.127, 14.627], [0.775, 7.76, 14.614], [0.265, 6.257, 5.703], [1.03, 7.616, 7.776], [5.348, 8.243, 6.328], [2.071, 10.156, 7.246], [5.714, 8.797, 8.9], [7.937, 3.423, 7.32], [10.082, 2.612, 10.477], [8.584, 0.428, 7.57], [2.557, 1.23, 10.423], [3.723, 3.805, 10.162], [1.498, 8.168, 13.26], [6.418, 3.913, 7.143], [10.377, 4.962, 6.61], [2.784, 7.264, 5.718], [4.116, 7.439, 10.589], [8.44, 8.737, 12.006], [9.207, 4.886, 10.999], [1.992, 1.463, 15.428], [0.256, 6.779, 8.941], [4.426, 2.057, 12.34], [5.874, 1.418, 12.652], [2.973, 2.084, 7.022], [9.752, 7.63, 9.889], [0.846, 8.879, 5.376], [6.58, 6.599, 13.108], [8.918, 4.305, 6.365], [3.804, 9.272, 14.648], [3.941, 0.214, 24.282], [10.561, 7.212, 22.818], [6.427, 1.963, 22.518], [1.229, 7.316, 19.182], [6.424, 5.462, 22.525], [4.881, 8.05, 14.371], [4.349, 6.017, 17.961], [8.26, 3.432, 18.717], [10.022, 5.429, 18.415], [8.403, 4.786, 16.273], [1.175, 8.961, 22.526], [10.176, 8.478, 18.273], [1.173, 5.463, 22.531], [9.209, 8.942, 20.066], [8.088, 7.231, 20.14], [2.648, 1.963, 23.91], [4.639, 7.244, 16.411], [9.189, 3.711, 24.287], [9.15, 1.968, 22.322], [4.841, 8.819, 18.515], [5.708, 2.075, 18.675], [3.903, 1.97, 22.326], [3.135, 4.069, 19.035], [10.56, 3.712, 22.815], [4.265, 2.055, 20.002], [10.07, 6.656, 12.4], [9.707, 3.603, 17.374], [0.543, 1.926, 20.125], [6.425, 8.962, 22.523], [10.291, 0.145, 20.617], [10.485, 3.733, 20.697], [3.901, 8.96, 22.329], [3.939, 3.712, 24.284], [9.147, 5.461, 22.33], [2.647, 5.461, 23.915], [3.821, 8.886, 20.225], [5.854, 5.58, 15.527], [6.504, 7.615, 18.966], [2.646, 8.961, 23.913], [3.911, 1.812, 15.499], [9.189, 0.215, 24.277], [9.188, 7.212, 24.288], [7.896, 8.961, 23.911], [10.476, 7.332, 20.718], [10.564, 0.213, 22.81], [6.748, 3.711, 24.336], [3.898, 5.461, 22.328], [7.898, 1.963, 23.907], [3.938, 7.211, 24.283], [5.313, 0.213, 22.812], [6.75, 0.214, 24.336], [1.498, 3.711, 24.342], [4.302, 5.44, 20.025], [7.896, 5.461, 23.913], [5.247, 7.357, 20.64], [2.695, 4.831, 17.08], [1.5, 0.213, 24.336], [1.498, 7.214, 24.346], [6.748, 7.213, 24.339], [6.524, 7.777, 16.96], [4.815, 0.176, 20.615], [4.112, 3.559, 16.39], [5.31, 3.712, 22.811], [9.15, 8.958, 22.328], [5.103, 3.729, 20.762], [2.845, 6.893, 20.237], [1.176, 1.964, 22.523], [5.31, 7.21, 22.812], [2.376, 1.386, 19.676], [7.59, 5.416, 14.483], [0.905, 4.153, 16.203], [7.514, 9.482, 19.123], [6.251, 3.995, 17.408], [6.603, 2.018, 15.972], [7.154, 8.56, 13.768], [3.913, 0.855, 17.253], [0.244, 1.975, 18.194], [4.472, 5.356, 13.651], [3.317, 8.878, 16.151], [8.634, 5.102, 20.108], [6.517, 3.874, 13.46], [6.137, 0.121, 17.591], [6.453, 5.501, 19.204], [3.843, 2.916, 13.584], [0.618, 8.81, 12.014], [1.848, 0.204, 17.527], [0.512, 2.861, 14.334], [2.123, 9.132, 19.203], [1.674, 6.566, 17.42], [3.304, 5.932, 15.449], [10.113, 6.939, 16.368], [8.409, 7.26, 14.816], [9.237, 4.483, 13.651]]}, "notes_on_the_results": {"known_limit": "Where our DFT code holds a lanthanide's 4f shell in the core, it uses pslibrary's PAW files with an added f projector. That projector was set by agreement with VASP, so a repeat in VASP isn't wholly independent. "}, "run_times": ["melt and quench of 2 cells with the learned potential PET-MAD, 64 runs (165 atoms): 2,588 to 6,067 s each on 4 vCPUs (AMD EPYC, Intel Xeon).", "r²SCAN relaxation in our DFT code, 128 runs (165 atoms): 529 to 2,604 s each on 16 vCPUs (AMD EPYC, Intel Xeon).", "HSE06 single point in our DFT code, 4 runs (165 atoms): 817 to 1,322 s each on 16 vCPUs (AMD EPYC, Intel Xeon)."]}